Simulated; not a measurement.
{"material": "amorphous SiO₂/largely crystalline HfO₂ with an oxide layer of 75% In and 25% Ca", "family": "dipole layers between amorphous silica and largely crystalline hafnia", "design": {"dopant": "Ca", "codopant": "In", "share": 75}, "added_cations_1e14_per_cm2": {"Ca": 1.81, "In": 5.44}, "method": "Learned potentials made this structure. NEP89 quenched the two films, and PET-MAD relaxed them, and then, with every mass set to 25 u, melted the middle of the stack at 5000 K, held it at 3200 K for 4.5 ps, cooled it to 1400 K in 9 ps and then to 100 K, and relaxed it. r²SCAN at 500 eV (PAW, Γ point, dipole correction) then relaxed it for up to 12 steps, towards 0.12 eV/Å. Atoms tagged 0 stayed where the potentials put them, and those tagged 2 moved as one body. The undoped stacks' and crystalline oxides' values were calculated beforehand in the DFT code, with the same PAW files. A threshold shift is the vacuum step of a blank, which is the same stack with a layer of HfO₂, less this stack's.", "check_against_measurements": "This method missed its check: for six elements, differences between mean shifts were 0.32 V off, where 0.25 was allowed and predicting no change gives 0.44. That supports a large change's direction, and not its size. The other quantities are unchecked. No measured shift was compared for Ca. No measured shift was compared for In.", "limits": "There is no silicon channel, gate metal or fixed charge, and the layer was put at the interface by hand. The potentials have no explicit long-range electrostatics. PET-MAD's energies favour large dipoles more than r²SCAN's do, so it probably exaggerates differences between layers. The slab's free faces can set its gap. The melt's height is fixed by an assumed volume for each oxide, which the added thickness mostly repeats.", "note": "This is one small glass. Its step scatters from glass to glass by 0.6 to 1.2 V, depending on the layer, so only the mean of many is a prediction. A state's shares are as the DFT code divides it among the atoms, and another division would give other shares.", "zero_of_the_shifts": "The blank only adds HfO₂ to HfO₂, which should shift nothing, yet its vacuum step lies 0.26 ± 0.05 V from that of the stack with no layer, for an unknown cause. So the zero of these shifts is unsure by about that much, and those from the blank were mostly more negative than the measured ones.", "threshold_shift_of_all_cells_V": {"mean": -0.485, "standard_error": 0.079, "cells": 127, "mean_from_the_stack_with_no_layer": -0.219}, "r2SCAN": {"vacuum_step_hafnia_less_silica_eV": -1.496, "slab_gap_eV": 2.811, "highest_filled_state_shares": {"O": 0.95, "Si": 0.0, "Hf": 0.04, "In": 0.01, "Ca": 0.0}, "lowest_empty_state_shares": {"O": 0.55, "Si": 0.03, "Hf": 0.06, "In": 0.35, "Ca": 0.01}, "threshold_shift_V": -0.179, "largest_force_left_eV_per_angstrom": 0.095, "dopants": {"Ca": {"effective_coordination_number": 5.83, "oxygen_bond_angstrom": 2.404, "share_of_its_oxygens_on_Si": 0.18, "share_of_its_oxygens_on_Hf": 1.0}, "In": {"effective_coordination_number": 4.55, "oxygen_bond_angstrom": 2.128, "share_of_its_oxygens_on_Si": 0.3, "share_of_its_oxygens_on_Hf": 0.75}}, "Si_O_Si_bridges": 43, "oxygens_on_one_Si": 10, "O_O_bonds": 0}, "structure_from_the_learned_potentials": {"cell_angstrom": [10.5, 10.5, 29.0], "elements": "O O O Si O O O Si Si Si O O O O Si O O O O O O O O O O Si Si O O O Si Si O Si O O Si O O O Si Si Si O Si O O Si O O O O O O O O Si O Si O O Si Si O Si O Si Si O Si O O O Hf O O Hf O O Hf O O O Hf O O Hf Hf Hf O O Hf Hf O O O Hf Hf O O O O O O O Hf O Hf Hf Hf O O O O O O O Hf O O Hf O O Hf O Hf O O O Hf Hf O Hf O O O O O O O O Hf Hf O In In In Ca O O O O In O In O In O O O O Ca O", "tags": "1001110110101101100000101001101011100010000010100111001000101100001101112212211111121222211122112122221221111212122211112211211111112121122221211111111111111111111", "positions_angstrom": [[8.228, 7.353, 11.48], [8.244, 7.063, 5.174], [1.873, 1.411, 6.993], [1.626, 3.469, 11.379], [1.454, 7.85, 11.647], [2.584, 6.269, 10.12], [1.326, 9.439, 7.262], [7.326, 6.144, 10.936], [9.749, 2.614, 9.629], [7.905, 9.722, 8.47], [6.342, 1.22, 11.677], [9.821, 8.393, 6.452], [7.442, 4.606, 11.632], [2.247, 2.746, 12.65], [4.308, 3.884, 6.382], [1.176, 10.209, 12.274], [5.363, 3.632, 10.228], [9.495, 9.501, 8.799], [7.973, 9.884, 5.259], [5.726, 4.216, 5.659], [7.394, 2.097, 5.526], [3.8, 10.243, 7.488], [10.225, 0.646, 14.328], [7.485, 3.846, 7.576], [7.523, 6.004, 9.341], [7.238, 3.66, 5.963], [0.405, 1.994, 6.743], [0.444, 2.574, 10.702], [5.687, 6.135, 11.262], [1.698, 5.361, 7.729], [2.648, 5.971, 14.646], [2.68, 9.256, 8.11], [2.76, 3.727, 10.235], [2.219, 9.296, 11.378], [8.512, 1.717, 10.205], [7.784, 0.582, 7.589], [1.443, 4.853, 6.199], [3.001, 4.612, 5.688], [2.804, 6.191, 13.045], [8.394, 4.509, 5.184], [8.338, 4.94, 8.434], [3.43, 1.327, 7.383], [1.965, 6.646, 8.668], [0.536, 7.417, 8.725], [8.287, 8.658, 12.474], [4.382, 4.26, 7.986], [9.29, 4.154, 9.464], [0.031, 8.687, 7.855], [7.431, 8.528, 7.431], [2.327, 9.577, 9.736], [3.714, 9.358, 12.002], [9.644, 8.645, 13.338], [0.649, 3.451, 6.106], [0.347, 5.81, 5.395], [6.965, 10.007, 9.736], [4.195, 2.248, 6.295], [9.213, 5.822, 5.71], [9.158, 5.789, 7.337], [5.766, 4.501, 11.511], [9.852, 1.128, 5.862], [5.739, 0.728, 17.99], [0.336, 9.79, 13.634], [8.248, 0.815, 6.035], [3.086, 7.684, 8.05], [8.273, 8.459, 6.016], [10.147, 2.132, 8.138], [1.952, 6.32, 11.633], [4.043, 3.413, 9.332], [3.798, 1.894, 8.855], [7.562, 0.577, 10.823], [3.717, 6.861, 15.467], [2.764, 4.367, 15.025], [9.209, 1.064, 21.55], [5.285, 9.9, 22.251], [0.931, 4.539, 18.629], [4.012, 2.758, 23.448], [5.484, 6.221, 21.938], [9.561, 3.913, 16.863], [9.548, 7.875, 20.938], [2.833, 4.706, 19.588], [1.135, 6.14, 15.424], [4.133, 0.757, 14.606], [2.976, 0.246, 18.098], [2.905, 7.783, 23.195], [9.949, 0.871, 17.538], [1.117, 4.434, 21.755], [5.378, 2.688, 21.908], [7.839, 1.021, 23.086], [0.447, 6.43, 21.738], [9.855, 6.965, 17.942], [8.432, 10.097, 11.756], [4.848, 6.167, 17.147], [2.665, 4.437, 23.058], [3.466, 9.738, 23.643], [9.114, 4.002, 21.26], [7.156, 7.029, 20.884], [0.046, 2.632, 22.015], [1.184, 1.178, 18.537], [6.084, 8.169, 22.74], [6.933, 6.008, 23.436], [3.871, 4.341, 21.412], [6.399, 4.406, 21.531], [5.322, 2.725, 19.851], [8.799, 9.542, 23.048], [1.21, 8.378, 22.285], [1.305, 4.381, 16.685], [2.699, 2.547, 19.316], [0.137, 7.873, 16.291], [9.558, 3.884, 19.08], [8.06, 7.642, 22.61], [7.876, 2.772, 18.984], [9.208, 2.691, 23.568], [0.7, 10.091, 19.732], [1.534, 2.767, 23.62], [1.635, 6.192, 23.499], [1.189, 0.775, 22.08], [4.89, 9.733, 20.012], [8.367, 7.401, 19.106], [1.2, 2.402, 16.519], [4.823, 5.595, 19.432], [10.296, 9.871, 21.487], [3.938, 7.811, 21.537], [7.713, 9.407, 19.042], [5.9, 0.99, 15.87], [6.222, 0.078, 23.826], [6.439, 4.306, 19.298], [8.86, 8.686, 16.037], [0.14, 2.353, 19.87], [8.175, 5.348, 19.186], [5.738, 9.07, 18.29], [4.229, 1.112, 19.389], [7.789, 1.512, 16.41], [7.971, 4.334, 22.933], [3.12, 5.032, 17.56], [6.502, 0.96, 21.522], [1.85, 6.378, 20.242], [4.137, 7.916, 17.929], [6.732, 2.773, 23.416], [9.363, 6.067, 22.946], [3.888, 0.962, 21.572], [4.09, 6.049, 23.457], [9.715, 1.898, 15.761], [2.764, 1.157, 23.219], [1.454, 8.666, 17.38], [3.729, 2.792, 14.045], [8.043, 0.828, 18.43], [7.11, 8.028, 15.355], [3.115, 9.246, 16.031], [5.678, 9.376, 16.188], [5.273, 3.744, 12.83], [5.693, 2.9, 15.178], [5.988, 4.392, 17.405], [5.272, 10.166, 12.966], [1.218, 8.998, 14.744], [7.403, 4.262, 15.89], [6.799, 0.527, 14.147], [6.995, 2.483, 13.332], [1.014, 4.983, 11.694], [6.413, 6.1, 15.543], [8.543, 3.22, 14.464], [6.648, 7.276, 17.946], [2.452, 8.454, 19.399], [6.864, 8.546, 13.297]]}, "structure_after_r2SCAN": {"cell_angstrom": [10.5, 10.5, 29.0], "elements": "O O O Si O O O Si Si Si O O O O Si O O O O O O O O O O Si Si O O O Si Si O Si O O Si O O O Si Si Si O Si O O Si O O O O O O O O Si O Si O O Si Si O Si O Si Si O Si O O O Hf O O Hf O O Hf O O O Hf O O Hf Hf Hf O O Hf Hf O O O Hf Hf O O O O O O O Hf O Hf Hf Hf O O O O O O O Hf O O Hf O O Hf O Hf O O O Hf Hf O Hf O O O O O O O O Hf Hf O In In In Ca O O O O In O In O In O O O O Ca O", "tags": "1001110110101101100000101001101011100010000010100111001000101100001101112212211111121222211122112122221221111212122211112211211111112121122221211111111111111111111", "positions_angstrom": [[8.227, 7.394, 11.436], [8.244, 7.063, 5.174], [1.873, 1.411, 6.993], [1.625, 3.482, 11.369], [1.469, 7.861, 11.629], [2.593, 6.265, 10.108], [1.326, 9.439, 7.262], [7.321, 6.181, 10.909], [9.752, 2.625, 9.623], [7.905, 9.722, 8.47], [6.321, 1.245, 11.632], [9.821, 8.393, 6.452], [7.441, 4.648, 11.611], [2.26, 2.767, 12.637], [4.308, 3.884, 6.382], [1.181, 10.234, 12.217], [5.364, 3.651, 10.214], [9.495, 9.501, 8.799], [7.973, 9.884, 5.259], [5.726, 4.216, 5.659], [7.394, 2.097, 5.526], [3.8, 10.243, 7.488], [10.249, 0.677, 14.267], [7.485, 3.846, 7.576], [7.519, 6.013, 9.319], [7.238, 3.66, 5.963], [0.405, 1.994, 6.743], [0.437, 2.587, 10.706], [5.684, 6.17, 11.225], [1.698, 5.361, 7.729], [2.697, 6.014, 14.6], [2.68, 9.256, 8.11], [2.752, 3.735, 10.218], [2.236, 9.307, 11.358], [8.5, 1.746, 10.188], [7.784, 0.582, 7.589], [1.443, 4.853, 6.199], [3.001, 4.612, 5.688], [2.85, 6.208, 12.999], [8.394, 4.509, 5.184], [8.338, 4.94, 8.434], [3.43, 1.327, 7.383], [1.965, 6.646, 8.668], [0.536, 7.417, 8.725], [8.3, 8.695, 12.436], [4.382, 4.26, 7.986], [9.3, 4.167, 9.46], [0.031, 8.687, 7.855], [7.431, 8.528, 7.431], [2.334, 9.587, 9.723], [3.73, 9.377, 11.98], [9.663, 8.674, 13.29], [0.649, 3.451, 6.106], [0.347, 5.81, 5.395], [6.959, 10.014, 9.725], [4.195, 2.248, 6.295], [9.213, 5.822, 5.71], [9.158, 5.789, 7.337], [5.764, 4.54, 11.485], [9.852, 1.128, 5.862], [5.8, 0.786, 17.92], [0.356, 9.823, 13.58], [8.248, 0.815, 6.035], [3.086, 7.684, 8.05], [8.273, 8.459, 6.016], [10.147, 2.132, 8.138], [1.965, 6.331, 11.615], [4.04, 3.414, 9.329], [3.798, 1.894, 8.855], [7.549, 0.604, 10.792], [3.766, 6.91, 15.409], [2.821, 4.416, 14.982], [9.283, 1.135, 21.467], [5.36, 9.971, 22.168], [0.994, 4.594, 18.563], [4.086, 2.829, 23.365], [5.559, 6.292, 21.855], [9.616, 3.966, 16.776], [9.619, 7.949, 20.85], [2.89, 4.764, 19.516], [1.19, 6.194, 15.371], [4.184, 0.782, 14.554], [3.04, 0.315, 18.01], [2.979, 7.854, 23.112], [9.998, 0.935, 17.468], [1.191, 4.505, 21.672], [5.453, 2.758, 21.825], [7.913, 1.092, 23.003], [0.522, 6.501, 21.655], [9.925, 7.001, 17.873], [8.43, 10.136, 11.726], [4.899, 6.226, 17.081], [2.739, 4.508, 22.974], [3.54, 9.809, 23.56], [9.193, 4.079, 21.18], [7.226, 7.095, 20.8], [0.121, 2.703, 21.932], [1.24, 1.241, 18.454], [6.158, 8.24, 22.657], [7.008, 6.079, 23.352], [3.945, 4.412, 21.329], [6.474, 4.477, 21.448], [5.39, 2.784, 19.767], [8.873, 9.613, 22.965], [1.285, 8.449, 22.202], [1.358, 4.436, 16.622], [2.761, 2.607, 19.245], [0.187, 7.938, 16.234], [9.616, 3.956, 19.009], [8.134, 7.713, 22.526], [7.936, 2.841, 18.911], [9.282, 2.762, 23.484], [0.769, 10.162, 19.656], [1.608, 2.838, 23.537], [1.71, 6.263, 23.416], [1.263, 0.846, 21.996], [4.957, 9.802, 19.936], [8.426, 7.462, 19.024], [1.255, 2.457, 16.43], [4.886, 5.658, 19.347], [10.37, 9.942, 21.403], [4.013, 7.882, 21.453], [7.766, 9.464, 18.973], [5.97, 1.021, 15.806], [6.297, 0.149, 23.743], [6.495, 4.37, 19.216], [8.91, 8.771, 16.009], [0.199, 2.416, 19.784], [8.232, 5.415, 19.116], [5.79, 9.129, 18.216], [4.288, 1.176, 19.312], [7.842, 1.58, 16.348], [8.045, 4.405, 22.85], [3.178, 5.09, 17.495], [6.576, 1.03, 21.438], [1.926, 6.448, 20.166], [4.19, 7.983, 17.857], [6.807, 2.844, 23.333], [9.438, 6.138, 22.862], [3.963, 1.032, 21.489], [4.164, 6.12, 23.374], [9.765, 1.957, 15.69], [2.838, 1.228, 23.136], [1.493, 8.747, 17.314], [3.758, 2.818, 14.015], [8.102, 0.893, 18.38], [7.181, 8.06, 15.312], [3.164, 9.308, 15.962], [5.73, 9.419, 16.108], [5.278, 3.779, 12.797], [5.73, 2.924, 15.123], [6.041, 4.451, 17.328], [5.297, 10.189, 12.936], [1.261, 9.032, 14.668], [7.452, 4.296, 15.82], [6.862, 0.559, 14.079], [7.026, 2.511, 13.265], [1.02, 5.0, 11.687], [6.473, 6.142, 15.471], [8.585, 3.252, 14.378], [6.707, 7.336, 17.863], [2.519, 8.517, 19.331], [6.882, 8.572, 13.26]]}, "run_times": ["melt and quench of 2 cells with the learned potential PET-MAD, 64 runs (163 atoms): 2,152 to 5,158 s each on 4 vCPUs (AMD EPYC, Intel Xeon).", "r²SCAN relaxation, 127 runs (163 atoms): 127 to 1,056 s each on 16 vCPUs (AMD EPYC, Intel Xeon).", "HSE06 single point, 4 runs (163 atoms): 449 to 488 s each on 16 vCPUs (AMD EPYC)."]}